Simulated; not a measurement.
{"formula": "BiMoO4", "space_group": "Cmcm", "property": "surface energy and work function", "of": {"face": "(1 0 2)", "termination": "O (out of BiMoO4), with BiMoO3 (out of BiMoO4) at 1.07 Å and BiMoO4 at 2.19 Å beneath it as cut"}, "method": {"name": "r²SCAN on a slab", "program": "dft", "known_error": "In our r²SCAN tests, work functions were 0.2 eV too low on average and up to 0.7 (37 faces of 16 crystals), and five elements' mean surface energies within 21% of measurement; compounds' are untested."}, "notes": ["The surface stress is rough: in our test on one face of a metal, it went from 0.8 to 1.9 N/m with the mesh and the thickness.", "The cut isn't flat, but goes round some atoms.", "The slab's atoms weren't shaken in DFT, so any distortion that orders the orbitals at the face may have been missed. In our tests with a U on six faces whose ions have a choice of orbitals, shaking lowered two surface energies, by 12 and 23%.", "The slab is bare and stoichiometric. A learned potential (PET-OMat) chose its cut and starting positions, from which r²SCAN relaxed it, with its middle held. A reconstruction may have been missed, and no other thickness was tried.", "The values leave out spin–orbit coupling."], "caution": "Some of these results are doubtful; see the notes after them.", "values": {"surface_energy_J_per_m2": 0.81, "work_function_eV": 4.73, "tensile_surface_stress_averaged_over_directions_N_per_m": -1.1, "outer_atoms_move_out_from_slab_middle_A": {"O": 0.44}}, "structure": {"cell": {"a": 3.85, "b": 15.092, "c": 5.593}, "sites": [["Bi", "4c", 0, 0.308, 0.25], ["Mo", "4c", 0, 0.0823, 0.25], ["O", "4a", 0, 0, 0], ["O", "4c", 0, 0.5872, 0.25], ["O", "8f", 0, 0.1872, 0.0162]], "relaxed_in": "r²SCAN", "starting_structure": "a calculated one from the Alexandria database", "slab": {"atoms": 120, "thickness_A": 11.3, "surface_cell": {"a": 9.52, "b": 15.09, "gamma": 90.0}}}, "ground_state": {"method": "r²SCAN", "program": "dft", "energy_above_hull_meV_per_atom": 8, "magnetic_order": "none"}, "notes_on_the_results": {"notes": ["Relaxing forms new Bi–O bonds of 2.13 Å in place of severed ones.", "It moves O atoms by up to 1.9 Å, so the values are of a face that has rearranged, and may no longer end as it was cut.", "Relaxed in a learned potential, the crystal itself gains a little by distorting, which may have lowered this surface energy by up to 0.04 J/m².", "The cut breaks 11.1 Bi–O (2.43 Å) and 5.6 Mo–O (1.87 to 1.93 Å) bonds per nm², for the two new faces together.", "In r²SCAN+U (U = 2.7 eV on Mo) the crystal is a metal. Here it's relaxed and cut without the U, which our slabs keep only for closed shells, or for magnets with a clear gap. The slab's d or f electrons may still have settled in other orbitals than the crystal's, which isn't checked directly."]}, "run_times": {"this_property": ["The learned potential PET-OMat, first guess at the structure, which DFT may not use (12 atoms): 9 s on 4 vCPUs (AMD EPYC).", "The learned potential PET-OMat, screening and relaxations of candidate slabs, 4 runs: from 89 s (at most 112 atoms, 1 face) to 9.7 min (at most 112 atoms, 13 faces) on 16 vCPUs (AMD EPYC), summing to 17 min.", "r²SCAN relaxation in a fixed cell (120 atoms, 12 k-points, cell with vacuum, 10 steps): 11 s on one H100 GPU.", "r²SCAN relaxation in a fixed cell, 2 runs (cell with vacuum): 40 s (24 atoms, 70 k-points, 12 steps) and 83 s (72 atoms, 21 k-points, 8 steps) on 16 vCPUs (AMD EPYC).", "r²SCAN single point (120 atoms, 24 k-points, cell with vacuum): 9 s on one H100 GPU.", "r²SCAN single point (12 atoms, 1,392 k-points): 3.7 min on 4 vCPUs (Intel Xeon 6975P-C).", "r²SCAN single point, 4 runs: from 17 s (12 atoms, 1,350 k-points) to 81 s (72 atoms, 40 k-points, cell with vacuum) on 16 vCPUs (AMD EPYC), summing to 2.8 min.", "Together these used 6.0 vCPU-hours and 20 s of an H100.", "These runs were for 3 cuts of its faces together."]}}